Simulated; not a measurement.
{"formula": "LaCuO3", "space_group": "R-3c", "property": "infrared spectrum", "method": {"name": "PBEsol+U (U = 7 eV on Cu), from the harmonic vibrations at Γ and the Born charges", "program": "dft", "known_error": "In our tests of r²SCAN on 200 measured infrared and Raman lines of 41 crystals, half of the frequencies were within 1.6% and nine in ten within 7%, soft ones worst, but no intensity was compared with a measurement; none of those tests was in PBEsol+U."}, "notes": ["By symmetry, the optical modes are A1g + 4Eg, seen in Raman spectra alone; 3A2u + 5Eu, seen in infrared spectra alone; and 2A1u + 3A2g, seen in neither.", "The magnetic order has less symmetry than the atoms, and the modes are averaged over its domains, so any splitting that it causes is left out.", "The lines are at their harmonic, transverse frequencies. Stability away from Γ wasn't calculated. Only some are described one by one, mostly the strongest. Intensities are areas, averaged over directions and for a mole of the formula as it's written. A relative one has the largest as 100, and is null where symmetry forbids the line. Brackets give the direction of the field that is absorbed. Only the main shares of the kinetic energy are given. A line with no motion named may still stretch bonds.", "The remaining notes are on the crystal's structure and ground state.", "The measured crystal that matches it was made under high pressure, and may be only metastable at normal pressure.", "r²SCAN can choose the wrong magnetic order, or give one to a crystal that really has none."], "caution": "Some of these results are doubtful; see the notes after them.", "structure": {"cell": {"a": 5.495, "c": 13.177}, "sites": [["La", "6a", 0, 0, 0.25], ["Cu", "6b", 0, 0, 0], ["O", "18e", 0.4471, 0, 0.25]], "relaxed_in": "r²SCAN", "starting_structure": "a measured one from the Crystallography Open Database"}, "values": {"infrared_active_lines": 8, "strongest_line_cm-1": 569, "its_intensity_km_per_mol": 1514, "total_intensity_km_per_mol": 4838, "highest_polar_longitudinal_frequency_cm-1": 589, "lines": [{"frequency_cm-1": 63, "symmetry": "Eg", "relative_intensity": null, "raman_active": true, "kinetic_energy": "O 79%, La 21%"}, {"frequency_cm-1": 128, "symmetry": "A2u (∥ c)", "relative_intensity": 19, "raman_active": false, "kinetic_energy": "La 43%, O 33%, Cu 23%"}, {"frequency_cm-1": 148, "symmetry": "Eu (⊥ c)", "relative_intensity": 27, "raman_active": false, "kinetic_energy": "O 37%, La 35%, Cu 28%"}, {"frequency_cm-1": 271, "symmetry": "A2u (∥ c)", "relative_intensity": 12, "raman_active": false, "kinetic_energy": "O 62%, Cu 37%"}, {"frequency_cm-1": 291, "symmetry": "Eu (⊥ c)", "relative_intensity": 20, "raman_active": false, "kinetic_energy": "Cu 91%"}, {"frequency_cm-1": 353, "symmetry": "Eu (⊥ c)", "relative_intensity": 87, "raman_active": false, "kinetic_energy": "O 70%, Cu 29%"}, {"frequency_cm-1": 550, "symmetry": "A2u (∥ c)", "relative_intensity": 55, "raman_active": false, "kinetic_energy": "O 86%", "motion": "stretches Cu–O"}, {"frequency_cm-1": 569, "symmetry": "Eu (⊥ c)", "relative_intensity": 100, "raman_active": false, "kinetic_energy": "O 90%", "motion": "stretches Cu–O"}], "all_absorbing_lines_cm-1": [128, 148, 218, 271, 291, 353, 550, 569], "their_relative_intensities": [19, 27, 0, 12, 20, 87, 55, 100]}, "ground_state": {"method": "r²SCAN", "program": "dft", "energy_above_hull_meV_per_atom": 0, "magnetic_order": "antiferromagnetic"}, "notes_on_the_results": {"notes": ["Perturbation theory here doesn't take r²SCAN with spin, so the crystal was relaxed again in PBEsol+U, with a U of 7 eV on Cu. These results are for that crystal, and the structure that is given is the one from which it began. The new cell is 0.2% smaller, and its gap on the k-mesh is 0.33 eV.", "The second strongest line, at 353 cm⁻¹, is 87% as strong as the strongest, so a small error could make them change places.", "The Born charges, as means over directions and each element's atoms, are 4.25 for La, 3.28 for Cu and −2.51 for O.", "The remaining notes are on the crystal's structure and ground state.", "Without a U, the gap in r²SCAN of a compound with moments on an open d shell can be several times too narrow."]}, "run_times": {"this_property": ["PBEsol+U single point, 14 runs (10 atoms, spin-polarised): from 4 s (98 k-points) to 55 s (400 k-points) on 4 vCPUs, summing to 5.0 min.", "PBEsol+U search for the lowest filling of the orbitals, 2 runs (10 atoms, 3×3×3 k-mesh, spin-polarised, light settings): 3 to 13 s each on 4 vCPUs.", "PBEsol+U relaxation (10 atoms, 162 k-points, spin-polarised, 6 steps): 35 s on 16 vCPUs (AMD EPYC).", "PBEsol+U single point with band energies (10 atoms, 7×7×7 k-mesh, bands at 175 k-points, spin-polarised): 26 s on 16 vCPUs (AMD EPYC).", "PBEsol+U single point with band energies, 2 runs (10 atoms, 7×7×7 k-mesh, spin-polarised): 50 s (bands at 15 k-points) and 59 s (bands at 52 k-points) on 4 vCPUs (Intel Xeon).", "PBEsol+U DFPT Γ-point phonons, permittivity and Born charges with their ground state (10 atoms, 7×7×7 k-mesh, 8×8×8 k-mesh for the field's response in a reduced basis, spin-polarised): 7.0 min on 16 vCPUs (Intel Xeon).", "Together these used 2.6 vCPU-hours."]}}